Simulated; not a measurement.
{"formula": "GdAgO2", "space_group": "P6_3/mmc", "property": "refractive index and optical absorption", "method": {"name": "r²SCAN by independent particles, moved to HSE06's gap, without excitons, local fields, phonons or spin–orbit coupling", "program": "dft", "known_error": "We have no test on magnets, and in our tests on 54 other crystals with direct gaps over 1.2 eV, it missed the refractive index measured below the gap by 3% on average."}, "notes": ["In a magnet one shift for all transitions is crude, and those within an ion's own shell, which colour many such crystals, are missing. r²SCAN misplaces the f levels of Gd, so the transitions from or to them are unreliable.", "The onsets share the error of HSE06's gap. In our tests on 80 compounds of Cu or Ag, HSE06 missed the measured gap by 0.35 eV on average, and was usually too narrow.", "The remaining notes are on the crystal's structure and ground state.", "The gap in r²SCAN is typically 20 to 30% too narrow, by our tests.", "r²SCAN can choose the wrong magnetic order, or give one to a crystal that really has none."], "values": {"refractive_index_at_long_wavelengths": 2.11, "electronic_permittivity": 4.43, "refractive_index_at_589_nm": 2.18, "refractive_index_at_589_nm_by_polarisation": {"across c": 2.21, "along c": 2.12}, "birefringence_at_long_wavelengths": 0.071, "birefringence_at_589_nm": 0.093, "abbe_number": 19, "onset_of_direct_absorption_at_1_per_μm_eV": 4.48, "onset_above_band_gap_eV": 0.63, "onset_of_direct_absorption_at_10_per_μm_eV": 4.54, "direct_absorption_at_589_nm_per_μm": 0, "efficiency_of_an_ideal_solar_cell_0.5_μm_thick_by_direct_absorption_percent": 0.0}, "structure": {"cell": {"a": 3.58, "c": 12.41}, "sites": [["Ag", "2c", "1/3", "2/3", 0.25], ["Gd", "2a", 0, 0, 0], ["O", "4f", "1/3", "2/3", 0.0845]], "relaxed_in": "r²SCAN", "starting_structure": "a calculated one from the Open Quantum Materials Database"}, "ground_state": {"method": "r²SCAN", "program": "dft", "energy_above_hull_meV_per_atom": 4, "magnetic_order": "antiferromagnetic"}, "notes_on_the_results": {"notes": ["Every transition is moved up by 0.96 eV, which makes the least direct gap 3.86 eV, as in HSE06. That is also its band gap, to within 0.02 eV.", "The transition across r²SCAN's least direct gap is forbidden or nearly so: its Kane energy 2|p|²/m is under 0.01 eV. The first transition at that point whose mean Kane energy is 1 eV or more lies 0.65 eV higher.", "Direct absorption that is under 1 per μm, but can still matter in a thick piece, begins at the least direct gap of 3.86 eV.", "Some polarisation reaches 1 per μm at 4.48 eV, and at 4.56 eV all of them do, a spread of 0.09 eV. By axis, it is first reached at 4.48 eV across c and 4.56 eV along c.", "Up to 11 eV, the mean ε₂, smoothed by 0.1 eV, has peaks of 9.5 at 5.1 eV, 4.8 at 6.8 eV and 3.3 at 9.3 eV."]}, "run_times": {"this_property": ["HSE06 single point with band energies (16 atoms, 24 k-points, bands at 6 k-points, spin-polarised): 79 s on 16 vCPUs (Intel Xeon).", "r²SCAN single point with independent-particle optics (16 atoms, 162 k-points, 202 bands, k·p interpolation between the k-points, spin-polarised): 94 s on 16 vCPUs (Intel Xeon).", "r²SCAN single point with independent-particle optics (16 atoms, 162 k-points, 1 k-point for the optics, 76 empty bands, spin-polarised): 89 s on 16 vCPUs (Intel Xeon).", "Together these used 70 vCPU-minutes."]}}